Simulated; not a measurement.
{"formula": "BaRu2O6", "space_group": "P-31m", "property": "magnetic ground state among collinear orders", "method": {"name": "r²SCAN", "program": "dft", "known_error": "On insulators without a U in our tests, it told rightly whether a magnet has a net moment or is an antiferromagnet in 124 of 135, missed measured ordered moments by 0.4 μB on average, and gave an order to 9 of 22 that really have none."}, "notes": ["The moments are spins alone, and a site's is that within a sphere whose radius is about 0.4 of its atom's shortest bond. That holds only a third to three quarters of a 4d or 5d ion's spin."], "caution": "Some of these results are doubtful; see the notes after them.", "structure": {"cell": {"a": 5.248, "c": 5.636}, "sites": [["Ba", "1a", 0, 0, 0], ["Ru", "2d", "1/3", "2/3", 0.5], ["O", "6k", 0.385, 0, 0.3123]], "relaxed_in": "r²SCAN", "starting_structure": "a calculated one from the Open Quantum Materials Database"}, "values": {"magnetic_order": "antiferromagnetic", "kind_of_order_is_decided_in_this_method": true, "net_moment_μB_per_formula_unit": 0.0, "site_moments_μB": {"Ru": [1.38, -1.38]}, "list_of_orders": [{"order": "the ground state's order (spins opposed in all of the Ru–Ru pairs at 3.03 Å and none at 5.64 Å)", "energy_meV_per_magnetic_atom": -306}, {"order": "spins opposed in all of the Ru–Ru pairs at 3.03 Å and all at 5.64 Å", "energy_meV_per_magnetic_atom": -306}, {"order": "spins opposed in 2/3 of the Ru–Ru pairs at 3.03 Å and all at 5.64 Å", "energy_meV_per_magnetic_atom": -213}, {"order": "spins opposed in 1/3 of the Ru–Ru pairs at 3.03 Å and none at 5.64 Å", "energy_meV_per_magnetic_atom": -123}, {"order": "parallel spins", "energy_meV_per_magnetic_atom": 0}]}, "ground_state": {"method": "r²SCAN", "program": "dft", "energy_above_hull_meV_per_atom": 0}, "notes_on_the_results": {"notes": ["By their coarse meshes of k-points, the list's energies can be several meV off.", "Spins are opposed in all of the Ru–Ru pairs at 3.03 Å. The spins form alternating (100) layers, 1.5 to 3.0 Å apart.", "This is the lowest state found from 19 collinear starts. The list's distances and energies, per Ru, are from rougher runs with fewer k-points, on one structure close to the final one. With the two compared states relaxed and with the full k-points, this state lies 254 meV per Ru below parallel spins. The list leaves out further states, from +1.0 up. In the list, the state at 0 is a metal.", "Without a U, the gap in r²SCAN of a compound with moments on an open d shell can be several times too narrow.", "The ground state leaves out spin–orbit coupling, which is strong on Ru, and can change or remove the moments, and with them the order and any gap."]}}